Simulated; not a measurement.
{"formula": "BaIrSi2", "space_group": "C222_1", "property": "orbital make-up of the electronic states", "method": {"name": "r²SCAN, with Löwdin's projections of the states", "program": "our DFT code", "known_error": "In our tests on 61 crystals, our DFT code and VASP agreed within 0.05 eV on a centre and 1 point on a share nine times in ten, but another choice of orbitals often changes a share by 10 to 60% of itself, and typically moves a centre by 0.1 eV, or by 0.3 for an early metal's d and 0.7 for a metal's p."}, "notes": ["Our DFT code projects the states on free atoms' orbitals, made orthogonal by Löwdin's method, and our own script averages over energy, so counts and shares are approximate.", "A shell's centre is the mean energy of the middle 80% of its filled states, over all its element's atoms, and its marks are the means around their 10% and 90% points. Its count includes its share of the bonds, so a formally empty shell has one too.", "Energies are from the Fermi level, and states are counted down to −12 eV, or −17 for Ba 5p and Si 3p. A shell may have gaps between its marks, so its centre is a mean and needn't be a level. Weight in a distant band can pull a mark far out, and the centre too.", "Densities of states are of both spins, and are converged to about 5%, except beside narrow peaks and in dips. Those at the Fermi level are averaged over about 0.1 eV, so beside a steep edge they take in its tail.", "The rest of the states lies in shells that aren't named, such as most elements' outer s, or in no orbital, as between the atoms. Most metals' empty p shells aren't projected on, so their neighbours' counts and shares take in part of that weight.", "The empty d shell of Ba is projected on for the shares, and not for the counts.", "The d shell of Ba is wide enough to take in part of the neighbours' states, so its weight at the Fermi level can be too high.", "These states are calculated without spin–orbit coupling, which would split Ba 5p and Ir 5d."], "structure": {"cell": {"a": 8.055, "b": 15.04, "c": 8.077}, "sites": [["Ba", "4a", 0.2403, 0, 0], ["Ba", "4b", 0, 0.6302, 0.25], ["Ba", "4b", 0, 0.8594, 0.25], ["Ir", "4a", 0.7631, 0, 0], ["Ir", "8c", 0.1236, 0.2802, 0.375], ["Si", "8c", 0.1029, 0.1161, 0.3591], ["Si", "8c", 0.1034, 0.3977, 0.1481], ["Si", "8c", 0.1651, 0.2291, 0.0871]], "relaxed_in": "r²SCAN", "starting_structure": "a calculated one from the Open Quantum Materials Database"}, "values": {"filled_shells": {"Ba 5p": {"electrons_per_atom": 5.9, "centre_eV": -13.73, "lower_mark_eV": -14.6, "upper_mark_eV": -12.2}, "Ir 5d": {"electrons_per_atom": 8.2, "centre_eV": -3.33, "lower_mark_eV": -5.9, "upper_mark_eV": -1.3}, "Si 3p": {"electrons_per_atom": 3.0, "centre_eV": -3.64, "lower_mark_eV": -8.6, "upper_mark_eV": -0.8}}, "states_at_the_fermi_level_per_eV_per_atom": 0.38, "mean_states_per_eV_per_atom_in_ranges_from_the_fermi_level": {"−1.5 to 0 eV": 0.49, "−0.3 to 0 eV": 0.32, "0 to 0.3 eV": 0.27, "0 to 1.5 eV": 0.25}, "shares_at_the_fermi_level_percent": {"Si 3p": 43, "Ir 5d": 22, "Ba 5d": 19, "the rest": 15}, "states_at_the_fermi_level_per_eV_per_atom_of_its_element": {"Ba 5d": 0.29, "Ir 5d": 0.34, "Si 3p": 0.33}}, "ground_state": {"method": "r²SCAN", "program": "our DFT code", "energy_above_hull_meV_per_atom": 26, "magnetic_order": "none"}, "notes_on_the_results": {"notes": ["Within 1.5 eV of the Fermi level the density of states, per eV and atom and averaged over about 0.1 eV, is highest (0.77) at −1.45 eV. Unaveraged, it is under 0.002, as in a gap or a very light band, from about +0.26 to +0.61 eV.", "The remaining notes are on the crystal's structure and ground state.", "The ground state's Fermi level lies about 0.3 eV below a gap of about 0.4 eV, with 2 holes between them for every 24 atoms."]}, "run_times": {"this_property": ["Our DFT code, r²SCAN single point with density of states, 2 runs (24 atoms, 5×5×5 k-mesh, 800-point k-mesh for the density of states): 2.8 min each on 16 vCPUs (AMD EPYC).", "Of these, the runs added for the analysis of the shells (methods run: r²SCAN) used 44 vCPU-minutes.", "Of these, the runs added for the analysis of the Fermi level (methods run: r²SCAN) used 44 vCPU-minutes.", "A calculation may also rest on runs that weren't added for it."]}}